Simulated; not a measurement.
{"formula": "SrNbSbO6", "space_group": "P-31c", "property": "electric field gradients and quadrupole couplings", "method": {"name": "r²SCAN", "program": "dft", "known_error": "In our tests on 74 crystals, 83 quadrupole couplings of various elements lay typically 10% from the measured ones, and within 25% four times in five, though small ones can be far off."}, "notes": ["The gradients are for atoms at rest. Vzz is the tensor's principal value of largest size. A coupling is the size of eQVzz/h, for the isotope's tabulated quadrupole moment Q (Stone, IAEA, INDC(NDS)-0833, 2021).", "Spin–orbit coupling is left out, which can move the gradients at and beside Sb. In our tests it moved some heavy elements' by next to nothing, and Bi's in Bi₂Se₃ by over half.", "The remaining notes are on the crystal's structure and ground state.", "In a wide-gap oxide of Ti, V, Nb, Ta, Mo or W, the gap in r²SCAN is typically 0 to 15% below the measured edge of absorption, by our tests."], "structure": {"cell": {"a": 5.332, "c": 10.628}, "sites": [["Sr", "2b", 0, 0, 0], ["Nb", "2c", "1/3", "2/3", 0.25], ["Sb", "2d", "2/3", "1/3", 0.25], ["O", "12i", 0.0014, 0.3825, 0.6467]], "relaxed_in": "r²SCAN", "starting_structure": "a calculated one from the Alexandria database"}, "values": {"sites": {"Sr": {"Vzz_1e21_V_per_m2": -1.57, "asymmetry": 0.0, "isotope": "87Sr", "quadrupole_coupling_size_MHz": 11.5, "highest_NQR_line_MHz": 1.92}, "Nb": {"Vzz_1e21_V_per_m2": 4.11, "asymmetry": 0.0, "isotope": "93Nb", "quadrupole_coupling_size_MHz": 31.8, "highest_NQR_line_MHz": 5.3}, "Sb": {"Vzz_1e21_V_per_m2": 0.94, "asymmetry": 0.0, "Vzz_axis": "along c", "isotope": "121Sb", "quadrupole_coupling_size_MHz": 12.3, "highest_NQR_line_MHz": 3.7}, "O": {"Vzz_1e21_V_per_m2": 5.9, "asymmetry": 0.34, "isotope": "17O", "quadrupole_coupling_size_MHz": 3.65, "highest_NQR_line_MHz": 1.07}}}, "ground_state": {"method": "r²SCAN", "program": "dft", "energy_above_hull_meV_per_atom": 58, "magnetic_order": "none"}, "notes_on_the_results": {"notes": ["By Löwdin's projections, Sb's p orbital along the axis of Vzz holds 0.57 electrons, and the two across it 0.58 each on average. These counts move charge from anions to cations, so they compare only between sites with like neighbours, and to about 0.03 electron. In our tests an imbalance of under 0.2 electron followed the gradient poorly."]}, "run_times": {"this_property": ["r²SCAN single point with electric field gradients (18 atoms, 196 k-points): 14 s on 4 vCPUs (AMD EPYC).", "r²SCAN single point (18 atoms, 196 k-points): 21 s on 4 vCPUs (AMD EPYC).", "Together these used 2.3 vCPU-minutes."]}}